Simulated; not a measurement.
{"formula": "AcBi3S6", "space_group": "P2_1/m", "property": "point defect", "of": {"defect": "interstitial Bi"}, "method": {"name": "r²SCAN+rVV10 supercell at one k-point, searched from several starting structures in PBEsol, corrected for its size, and set against HSE06's band edges", "program": "VASP 6.6.1, with our DFT code for the band edges and the permittivity, and pydefect 0.10.1 for the correction", "known_error": "This sort of defect wasn't checked systematically, but donors' levels deeper than 0.1 eV were 0.4 eV from measured ones on average, and anion vacancies' 0.6 eV; formation energies were 0.5 eV off for Schottky and Frenkel pairs, nearly all in halides, and a like calculation of neutral oxygen vacancies was 0.8 eV off."}, "notes": ["Charges from +3 to +1 were calculated, in a supercell of 60 atoms whose images lie 11.6 Å apart. There, at one mean-value k-point, away from Γ, VASP relaxed twelve defect structures with PBEsol, and then, with r²SCAN+rVV10, the best at each charge that the defect held. A relaxation stops, often at its first step in the second functional, once it is predicted to gain under 4 meV more in the first or 8 meV in the second, and that gain is counted. One that runs out of steps may have up to 50 meV left. The size correction (after Kumagai and Oba) uses a static permittivity of 22 to 51 by axis.", "Only its likeliest places were calculated, so a lower one may have been missed. Only the nearest neighbours are listed, so longer bonds may be left out.", "The remaining notes are on the crystal's structure and ground state.", "Without spin–orbit coupling, the gap in r²SCAN+rVV10 of a compound of Pb, Bi or Po can be far wider than the real one, as it is in PbTe and Bi₂Te₃.", "With spin–orbit coupling a gap in r²SCAN+rVV10 is usually too narrow, so it needn't be nearer the real one than the gap without."], "caution": "Some of these results are doubtful; see the notes after them.", "values": {"host_band_gap_eV": 2.04, "stable_charges": null, "transition_levels": [{"charges": "+3/+2", "above_valence_band_eV": null, "below_conduction_band_eV": null}, {"charges": "+2/+1", "above_valence_band_eV": null, "below_conduction_band_eV": null}, {"charges": "+1/0", "above_valence_band_eV": null, "below_conduction_band_eV": null}], "formation_energy_with_fermi_level_at_valence_band_top_eV": {"+3": -2.82, "+2": null, "+1": null, "0": null}, "formation_energy_with_fermi_level_in_mid_gap_eV": null, "growth_for_these_energies": {"favours_the_defect": "most", "chemical_potentials_from_elements_at_0_K_eV": {"Bi": 0.0}, "in_equilibrium_with": ["elemental Bi"]}, "opposite_growth": {"chemical_potentials_from_elements_at_0_K_eV": {"Bi": -0.64}, "in_equilibrium_with": ["solid Bi₂S₃ from the Materials Project", "solid AcS₂ (structure by analogy)"], "adds_to_formation_energy_eV": 0.64}, "unpaired_electrons": {"+3": 0, "+2": 1, "+1": 0}}, "structure": {"cell": {"a": 11.604, "b": 4.088, "c": 11.766, "beta": 107.63}, "sites": [["Bi", "2e", 0.0551, 0.25, 0.1645], ["Bi", "2e", 0.3445, 0.25, 0.9042], ["Bi", "2e", 0.814, 0.25, 0.5206], ["Ac", "2e", 0.4545, 0.25, 0.3059], ["S", "2e", 0.0256, 0.25, 0.3835], ["S", "2e", 0.0996, 0.25, 0.9259], ["S", "2e", 0.3816, 0.25, 0.5353], ["S", "2e", 0.5745, 0.25, 0.8969], ["S", "2e", 0.6994, 0.25, 0.2486], ["S", "2e", 0.7572, 0.25, 0.7247]], "relaxed_in": "r²SCAN+rVV10", "starting_structure": "a calculated one from the Open Quantum Materials Database"}, "ground_state": {"method": "r²SCAN+rVV10", "program": "our DFT code", "energy_above_hull_meV_per_atom": 0, "magnetic_order": "none"}, "notes_on_the_results": {"notes": ["Aligned by the mean electrostatic potential, HSE06's valence-band top lies 0.29 eV below r²SCAN+rVV10's, and its conduction-band bottom 0.11 eV above r²SCAN+rVV10's, whose gap is 1.64 eV with the supercell's settings. These values leave out spin–orbit coupling, which narrows the ground state's gap by 0.62 eV. Unless it is said below, a deep level stays put while those edges move, so its depth changes by that edge's shift.", "The level (+1/0) is shallow: no supercell had that charge, and a hydrogen-like model with a calculated band mass of 0.44 free-electron masses binds it by under 0.01 eV. It isn't clear whether one of its orbitals shifts with a band edge from r²SCAN to HSE06, which leaves its donor level, its acceptor level and its level (+2/+1) unsettled.", "At a charge of +3, it has 5 S at 2.64 to 2.81 Å. At a charge of +1, it has 5 S at 2.74 to 3.13 Å and 2 Bi at 3.29 to 3.31 Å. At a charge of +2 the defect has the localised electron. 33% of its orbital is on one Bi, with 14% on another Bi and 9% on one S, up to 5.9 Å away. The first Bi's 5 bonds to S, of 2.64 to 2.81 Å, change by between −0.02 and +0.19 Å.", "The following capture's numbers are only for information, and aren't settled, since the energy of one of its two charges isn't. At a charge of +2 the defect can capture a hole from the valence-band top, which frees 1.48 eV. The atoms then move, by 2.9 amu^½ Å in mass-weighted distance, and give 0.33 eV to phonons, so the emission peaks at 1.14 eV. Of that relaxation, 0.15 eV is the correction for the cell's size, mostly for the ions' polarisation beyond it. The motion and its forces are only those within the cell. By the forces that set off that motion, the phonons' mean energy is 22 meV, and so the Huang–Rhys factor is 15. That makes the band 0.20 eV wide at half its height in the cold, and 0.32 eV at 300 K. The two states' parabolas cross 0.98 eV up, which is the classical barrier to capture without light. Any error in HSE06's gap passes into these energies.", "No run was made at a charge of 0, so a deeper state there isn't ruled out. No run was made at a negative charge, since the search stops where PBEsol shows no level of the defect's own for more electrons, so such a state isn't ruled out. The search stops at a charge of +3, though the defect has more electrons to lose. So a level may be missing, and the formation energy too high where the Fermi level is low.", "At a charge of +2 the electron is loosely trapped. In our tests such ones came out up to 1.1 eV deeper than in HSE06, so that charge's energy and levels aren't settled. That charge may be the lowest in mid-gap, so the energy there isn't settled.", "These numbers aren't settled, and are only for information. The charges that came out stable are +3, +2, +1 and 0. With the Fermi level at the valence-band top, the formation energy came out at −1.34 eV at a charge of +2, 0.27 eV at +1 and 2.30 eV at 0. A localised carrier's energy is from an orbital of the distorted cell without it, and moves with its band edge from r²SCAN to HSE06. Counted from the valence-band top, the runs put the level (+3/+2) at 1.48 eV, the level (+2/+1) at 1.61 eV and the level (+1/0) at 2.03 eV. In mid-gap the formation energy came out at 0.24 eV.", "With the Fermi level less than 0.94 eV above the valence-band top its energy is below zero, so it would form until it had pushed the Fermi level back."]}, "run_times": {"this_property": ["Our DFT code, r²SCAN single point, 2 runs (20 atoms): 63 s (18 k-points) and 72 s (84 k-points) on 4 vCPUs (Intel Xeon).", "Our DFT code, r²SCAN single point with band energies, 3 runs (20 atoms, 18 k-points): from 47 s (bands at 35 k-points) to 75 s (bands at 67 k-points) on 4 vCPUs (Intel Xeon), summing to 3.2 min.", "Our DFT code, r²SCAN single point with band energies (20 atoms, 48 k-points, bands at 4 k-points): 26 s on 16 vCPUs (Intel Xeon).", "Our DFT code, HSE06 single point with band energies (20 atoms, 15 k-points, bands at 3 k-points): 1.9 min on 32 vCPUs (Intel Xeon).", "Our DFT code, r²SCAN DFPT Γ-point phonons, permittivity and Born charges with their ground state (20 atoms, 36 k-points, 144-point k-mesh for the field's response in a reduced basis): 36 min on 16 vCPUs (Intel Xeon).", "Our DFT code, r²SCAN DFPT permittivity and Born charges with their ground state (20 atoms, 120 k-points, 384-point k-mesh for the field's response in a reduced basis): 20 min on 16 vCPUs (Intel Xeon).", "pydefect, finite-size charge corrections, 23 runs: 2 to 4 s each on 4 vCPUs (AMD EPYC), summing to 54 s.", "Its runs, timed or not, include those on the perfect crystal, and any on an element, but not those behind its hull of competing phases."]}}